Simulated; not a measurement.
{"formula": "Fr2(NO2)(NO3)", "space_group": "Ima2", "property": "spin–orbit splittings at the band edges", "method": {"name": "r²SCAN with spin–orbit coupling", "program": "dft", "known_error": "In our tests on 11 semiconductors with no atom heavier than tellurium, r²SCAN's split-off energies were typically 5% under the measured ones (in Carrier and Wei, arXiv:cond-mat/0403409), while its gaps are usually too narrow, and its spin splittings have had only one test against measurement (Sakano et al., arXiv:1205.3005)."}, "notes": ["The bands, and so the gap, were made self-consistent with spin–orbit coupling, with no atom moved.", "Coordinates of k are in the reciprocal axes of the conventional cell.", "The remaining notes are on the crystal's structure and ground state.", "Nearly all the compounds of Fr from which the hull is built are copies of like elements' compounds, so a missing competing phase is likelier than usual.", "The gap in r²SCAN is typically 20 to 30% too narrow, by our tests."], "values": {"r²SCAN_gap_without_the_coupling_eV": 2.86, "r²SCAN_gap_with_the_coupling_eV": 2.86, "valence_top_at": "near k = (0.02, 0.31, 0)", "conduction_bottom_at": "near k = (0.01, 0.48, 0.49)", "valence_spin_splitting_meV": 1, "conduction_spin_splitting_meV": 1, "conduction_spin_splitting_coefficient_α_eV_Å": "under 0.05"}, "structure": {"cell": {"a": 17.778, "b": 6.737, "c": 6.118}, "sites": [["Fr", "8c", 0.1158, 0.0056, 0], ["N", "4a", 0, 0, 0.5061], ["N", "4b", 0.25, 0.0285, 0.5455], ["O", "4b", 0.25, 0.1759, 0.6721], ["O", "8c", 0.0009, 0.6569, 0.8947], ["O", "8c", 0.1887, 0.5448, 0.9843]], "relaxed_in": "r²SCAN", "starting_structure": "a guess, made by putting other elements into another crystal's structure, with its cell estimated from like compounds, by learned potentials and a fit to DFT's volumes"}, "ground_state": {"method": "r²SCAN", "program": "dft", "energy_above_hull_meV_per_atom": 9, "magnetic_order": "none"}, "notes_on_the_results": {"notes": ["Without the coupling, neither edge is a threefold level that lies clear of the other bands, so no split-off energy is given.", "Spins at the valence edge: the band's two branches lie within 1 meV of each other. The edge is a valley away from the k-points at which time reversal makes them meet, so it has no linear coefficient.", "Spins at the conduction edge: the band's two branches lie 1.1 meV apart. The edge lies 0.022 Å⁻¹ from the zone-boundary point k = (0, 0.5, 0.5), where time reversal makes them meet, and under 1 meV lower than the band there. Near that point they have no splitting that is linear in k, or one with a coefficient under 0.05 eV Å. The fit gives about 0.031, which is too small to be resolved here."]}, "run_times": {"this_property": ["r²SCAN+SOC single point with band energies (18 atoms, 24 k-points, with a search for the band edges over many further k-points): 12 min on 16 vCPUs (Intel Xeon)."]}}